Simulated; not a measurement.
{"material": "amorphous SiO₂/largely crystalline HfO₂ with an oxide layer of 75% Al and 25% Ca", "family": "dipole layers between amorphous silica and largely crystalline hafnia", "design": {"dopant": "Ca", "codopant": "Al", "share": 75}, "added_cations_1e14_per_cm2": {"Al": 5.44, "Ca": 1.81}, "method": "Learned potentials made this structure. NEP89 quenched the two films, and PET-MAD relaxed them, and then, with every mass set to 25 u, melted the middle of the stack at 5000 K, held it at 3200 K for 4.5 ps, cooled it to 1400 K in 9 ps and then to 100 K, and relaxed it. r²SCAN at 500 eV (PAW, Γ point, dipole correction) then relaxed it for up to 12 steps, towards 0.12 eV/Å. Atoms tagged 0 stayed where the potentials put them, and those tagged 2 moved as one body. The undoped stacks' and crystalline oxides' values were calculated beforehand in the DFT code, with the same PAW files. A threshold shift is the vacuum step of a blank, which is the same stack with a layer of HfO₂, less this stack's.", "check_against_measurements": "This method missed its check: for six elements, differences between mean shifts were 0.32 V off, where 0.25 was allowed and predicting no change gives 0.44. That supports a large change's direction, and not its size. The other quantities are unchecked. Measured with Al alone, in other stacks: +40 mV for each 10¹⁴/cm² (Suarez-Segovia et al., IEEE Electron Device Letters), and +0.12 V for 0.56 nm of its oxide (Zheng et al., IEEE Transactions on Electron Devices, 2022). No measured shift was compared for Ca.", "limits": "There is no silicon channel, gate metal or fixed charge, and the layer was put at the interface by hand. The potentials have no explicit long-range electrostatics. PET-MAD's energies favour large dipoles more than r²SCAN's do, so it probably exaggerates differences between layers. The slab's free faces can set its gap. The melt's height is fixed by an assumed volume for each oxide, which the added thickness mostly repeats.", "note": "This is one small glass. Its step scatters from glass to glass by 0.6 to 1.2 V, depending on the layer, so only the mean of many is a prediction. A state's shares are as the DFT code divides it among the atoms, and another division would give other shares.", "zero_of_the_shifts": "The blank only adds HfO₂ to HfO₂, which should shift nothing, yet its vacuum step lies 0.26 ± 0.05 V from that of the stack with no layer, for an unknown cause. So the zero of these shifts is unsure by about that much, and those from the blank were mostly more negative than the measured ones. This layer's mean shift is negative from the blank and positive from the stack with no layer, so the calculation doesn't show which way it moves a threshold.", "threshold_shift_of_all_cells_V": {"mean": -0.211, "standard_error": 0.076, "cells": 126, "mean_from_the_stack_with_no_layer": 0.06}, "r2SCAN": {"vacuum_step_hafnia_less_silica_eV": -0.47, "slab_gap_eV": 4.443, "highest_filled_state_shares": {"O": 0.95, "Si": 0.01, "Hf": 0.03, "Ca": 0.01, "Al": 0.01}, "lowest_empty_state_shares": {"O": 0.4, "Si": 0.0, "Hf": 0.59, "Ca": 0.0, "Al": 0.0}, "threshold_shift_V": -1.157, "largest_force_left_eV_per_angstrom": 0.354, "dopants": {"Al": {"effective_coordination_number": 4.27, "oxygen_bond_angstrom": 1.817, "share_of_its_oxygens_on_Si": 0.35, "share_of_its_oxygens_on_Hf": 0.6}, "Ca": {"effective_coordination_number": 4.32, "oxygen_bond_angstrom": 2.347, "share_of_its_oxygens_on_Si": 0.25, "share_of_its_oxygens_on_Hf": 0.75}}, "Si_O_Si_bridges": 44, "oxygens_on_one_Si": 8, "O_O_bonds": 0}, "structure_from_the_learned_potentials": {"cell_angstrom": [10.5, 10.5, 29.0], "elements": "O O O Si O Si Si Si O O O O O O Si O Si Si O O O O O O Si O Si O O Si Si Si O Si O O O Si Si O O O O O O O O Si O O O Si O Si O O O O O O Si O Si O Si O Si O Si O Si O O O O O O O Hf O O O O O O Hf Hf Hf O Hf O Hf O O Hf O O O O O O O O O O Hf O O Hf O O O O Hf O Hf Hf O O O O Hf O Hf O O Hf O O O Hf Hf O O Hf Hf Hf Hf O Hf Hf O O Hf O O Ca O Al Al Ca Al O Al O O O Al O O O Al O", "tags": "1010001111111110011110001100010101011111001110111010111000000010011100001121121121221222111112221212112112221122111122222121122111112122222122211111111111111111111", "positions_angstrom": [[5.696, 7.828, 11.629], [4.009, 0.845, 5.997], [1.441, 10.307, 12.174], [4.506, 9.771, 6.112], [3.148, 3.468, 6.464], [2.521, 4.906, 7.061], [3.209, 4.762, 9.986], [9.122, 2.973, 9.528], [5.506, 10.381, 12.6], [9.75, 5.412, 11.106], [8.952, 2.411, 13.116], [9.768, 9.507, 13.126], [1.782, 5.243, 10.594], [8.683, 7.181, 12.638], [5.156, 1.487, 12.524], [4.399, 2.02, 8.357], [7.486, 9.611, 6.304], [3.816, 1.731, 9.89], [3.902, 1.56, 13.54], [3.067, 0.278, 10.243], [7.697, 9.525, 11.688], [7.993, 0.663, 6.162], [10.472, 0.589, 6.547], [8.596, 8.468, 5.889], [6.124, 9.387, 11.504], [7.193, 6.022, 10.625], [9.773, 7.464, 6.445], [3.448, 8.718, 5.401], [9.188, 4.302, 8.574], [2.365, 9.53, 11.106], [3.411, 1.947, 7.06], [8.337, 5.825, 11.746], [0.634, 7.739, 5.556], [0.605, 10.368, 13.579], [2.069, 1.305, 7.718], [3.22, 8.469, 12.04], [0.789, 3.997, 12.713], [8.999, 8.679, 12.0], [0.524, 4.375, 11.191], [7.958, 2.979, 10.688], [2.666, 6.396, 6.353], [0.243, 10.16, 8.942], [9.648, 8.359, 10.559], [3.042, 3.146, 10.182], [2.274, 7.138, 14.41], [9.349, 5.873, 6.372], [5.77, 9.87, 10.005], [3.528, 7.871, 13.537], [1.652, 8.461, 10.068], [8.902, 1.745, 8.44], [5.002, 1.83, 10.964], [9.834, 4.478, 7.086], [4.515, 5.533, 10.639], [7.763, 3.08, 12.338], [0.063, 3.057, 10.304], [1.863, 9.152, 7.241], [10.144, 7.732, 8.022], [6.03, 9.548, 5.531], [9.42, 3.087, 6.281], [0.948, 4.583, 7.235], [9.185, 1.55, 6.84], [3.348, 5.159, 8.418], [5.699, 6.648, 10.49], [7.209, 9.273, 7.866], [2.166, 7.961, 6.127], [6.376, 2.472, 12.925], [0.176, 8.59, 9.345], [7.779, 4.693, 12.773], [1.078, 0.036, 7.602], [4.611, 9.432, 7.71], [5.838, 8.989, 8.664], [5.655, 7.423, 9.053], [0.879, 4.955, 17.787], [3.048, 8.743, 18.33], [1.691, 4.34, 23.547], [5.935, 2.729, 18.063], [5.705, 9.661, 17.87], [4.13, 0.83, 23.597], [9.793, 0.951, 18.196], [8.903, 2.845, 18.076], [1.726, 2.593, 21.59], [0.888, 2.336, 17.564], [1.69, 0.84, 23.543], [6.943, 7.834, 23.548], [4.98, 4.708, 16.065], [5.568, 4.334, 22.074], [0.32, 4.336, 22.071], [8.236, 6.083, 23.171], [0.47, 4.224, 19.982], [7.302, 2.659, 19.526], [3.076, 0.829, 19.279], [1.771, 5.865, 19.429], [3.602, 6.249, 18.755], [4.133, 4.332, 23.598], [5.567, 0.832, 22.074], [9.381, 0.835, 23.599], [3.224, 0.061, 16.518], [1.728, 9.584, 21.589], [10.318, 3.99, 15.273], [9.384, 4.334, 23.597], [0.777, 7.45, 16.725], [0.868, 7.734, 19.848], [9.699, 2.587, 21.781], [0.61, 1.362, 14.138], [0.545, 9.778, 17.837], [8.234, 9.582, 23.173], [9.704, 9.588, 21.784], [4.451, 2.582, 21.784], [7.182, 9.722, 19.369], [5.854, 4.41, 19.994], [6.978, 6.085, 21.588], [9.702, 6.085, 21.778], [4.924, 1.666, 15.857], [4.664, 4.475, 18.425], [5.841, 7.874, 19.916], [9.495, 7.984, 17.503], [8.233, 2.584, 23.174], [4.453, 9.581, 21.781], [6.979, 9.579, 21.59], [6.942, 4.336, 23.544], [1.692, 7.833, 23.541], [4.645, 0.996, 17.923], [1.729, 6.081, 21.585], [1.72, 9.634, 19.446], [8.636, 7.38, 15.868], [4.453, 6.082, 21.781], [0.317, 0.838, 22.074], [5.82, 0.855, 19.846], [3.064, 4.165, 19.755], [8.364, 7.993, 19.367], [2.304, 8.688, 16.186], [1.979, 2.54, 19.313], [9.384, 7.833, 23.594], [0.544, 0.93, 19.876], [0.32, 7.834, 22.069], [5.571, 7.832, 22.074], [2.984, 6.082, 23.17], [2.983, 2.584, 23.172], [4.133, 7.832, 23.598], [7.41, 6.193, 19.542], [2.984, 9.581, 23.172], [6.976, 2.583, 21.591], [6.94, 0.833, 23.544], [4.799, 7.794, 18.103], [6.135, 6.105, 17.941], [4.528, 6.607, 13.781], [7.384, 5.524, 16.063], [3.81, 9.21, 14.47], [4.049, 3.206, 15.904], [3.966, 0.433, 14.926], [10.49, 6.82, 14.616], [10.432, 2.947, 13.83], [2.621, 4.26, 15.503], [9.697, 4.398, 18.659], [3.475, 2.898, 17.64], [3.909, 7.274, 16.36], [8.907, 5.909, 18.037], [3.7, 5.882, 15.216], [8.343, 4.403, 19.909], [8.381, 0.894, 19.692], [8.509, 9.914, 17.669], [1.096, 3.822, 16.439], [1.089, 9.449, 14.804]]}, "structure_after_r2SCAN": {"cell_angstrom": [10.5, 10.5, 29.0], "elements": "O O O Si O Si Si Si O O O O O O Si O Si Si O O O O O O Si O Si O O Si Si Si O Si O O O Si Si O O O O O O O O Si O O O Si O Si O O O O O O Si O Si O Si O Si O Si O Si O O O O O O O Hf O O O O O O Hf Hf Hf O Hf O Hf O O Hf O O O O O O O O O O Hf O O Hf O O O O Hf O Hf Hf O O O O Hf O Hf O O Hf O O O Hf Hf O O Hf Hf Hf Hf O Hf Hf O O Hf O O Ca O Al Al Ca Al O Al O O O Al O O O Al O", "tags": "1010001111111110011110001100010101011111001110111010111000000010011100001121121121221222111112221212112112221122111122222121122111112122222122211111111111111111111", "positions_angstrom": [[5.941, 7.79, 11.63], [4.009, 0.845, 5.997], [1.688, 10.024, 12.028], [4.506, 9.771, 6.112], [3.148, 3.468, 6.464], [2.521, 4.906, 7.061], [3.27, 4.734, 9.975], [9.17, 2.965, 9.501], [5.615, 10.396, 12.627], [9.81, 5.435, 11.025], [9.024, 2.314, 13.105], [10.011, 9.375, 13.13], [1.849, 5.239, 10.575], [8.622, 7.187, 12.532], [5.29, 1.524, 12.488], [4.399, 2.02, 8.357], [7.486, 9.611, 6.304], [3.834, 1.686, 9.867], [4.155, 1.552, 13.666], [3.172, 0.182, 10.101], [7.848, 9.622, 11.78], [7.993, 0.663, 6.162], [10.472, 0.589, 6.547], [8.596, 8.468, 5.889], [6.298, 9.368, 11.52], [7.232, 5.89, 10.564], [9.773, 7.464, 6.445], [3.448, 8.718, 5.401], [9.188, 4.302, 8.574], [2.554, 9.323, 10.892], [3.411, 1.947, 7.06], [8.395, 5.827, 11.69], [0.634, 7.739, 5.556], [0.926, 10.139, 13.462], [2.069, 1.305, 7.718], [3.494, 8.199, 11.626], [0.779, 4.025, 12.65], [9.115, 8.659, 12.033], [0.567, 4.393, 11.108], [8.038, 2.956, 10.675], [2.666, 6.396, 6.353], [0.243, 10.16, 8.942], [9.728, 8.365, 10.564], [3.086, 3.115, 10.2], [2.461, 7.012, 13.898], [9.349, 5.873, 6.372], [5.874, 9.846, 10.035], [3.811, 7.43, 13.089], [1.726, 8.354, 9.856], [8.902, 1.745, 8.44], [5.025, 1.778, 10.945], [9.834, 4.478, 7.086], [4.594, 5.495, 10.567], [7.901, 3.066, 12.306], [0.126, 3.054, 10.249], [1.863, 9.152, 7.241], [10.144, 7.732, 8.022], [6.03, 9.548, 5.531], [9.42, 3.087, 6.281], [0.948, 4.583, 7.235], [9.185, 1.55, 6.84], [3.348, 5.159, 8.418], [5.78, 6.608, 10.466], [7.209, 9.273, 7.866], [2.166, 7.961, 6.127], [6.469, 2.539, 12.843], [0.203, 8.581, 9.318], [7.98, 4.661, 12.77], [1.078, 0.036, 7.602], [4.611, 9.432, 7.71], [5.838, 8.989, 8.664], [5.655, 7.423, 9.053], [1.526, 4.379, 17.355], [3.717, 8.122, 17.86], [2.362, 3.721, 23.048], [6.601, 2.127, 17.585], [6.378, 9.017, 17.365], [4.801, 0.212, 23.098], [10.448, 0.329, 17.712], [9.567, 2.233, 17.625], [2.397, 1.974, 21.091], [1.537, 1.726, 17.081], [2.361, 0.221, 23.044], [7.614, 7.215, 23.049], [5.574, 4.025, 15.47], [6.239, 3.715, 21.575], [0.99, 3.717, 21.572], [8.907, 5.464, 22.672], [1.146, 3.6, 19.503], [7.971, 2.044, 19.042], [3.747, 0.229, 18.806], [2.457, 5.267, 18.944], [4.268, 5.614, 18.221], [4.804, 3.714, 23.099], [6.238, 0.213, 21.576], [10.052, 0.217, 23.1], [3.927, -0.515, 16.106], [2.399, 8.965, 21.09], [10.721, 3.599, 15.152], [10.054, 3.716, 23.098], [1.425, 6.836, 16.346], [1.527, 7.125, 19.368], [10.37, 1.968, 21.282], [0.88, 1.191, 13.83], [1.242, 9.171, 17.375], [8.905, 8.964, 22.674], [10.375, 8.969, 21.285], [5.122, 1.964, 21.285], [7.833, 9.087, 18.868], [6.508, 3.822, 19.472], [7.649, 5.466, 21.089], [10.373, 5.466, 21.279], [5.748, 0.972, 15.411], [5.315, 3.825, 17.871], [6.464, 7.23, 19.39], [10.129, 7.366, 17.049], [8.904, 1.966, 22.675], [5.124, 8.963, 21.282], [7.65, 8.96, 21.091], [7.613, 3.718, 23.045], [2.363, 7.214, 23.042], [5.343, 0.373, 17.434], [2.4, 5.462, 21.086], [2.411, 9.03, 18.975], [9.33, 6.706, 15.414], [5.124, 5.463, 21.282], [0.988, 0.219, 21.575], [6.493, 0.232, 19.351], [3.747, 3.525, 19.222], [8.992, 7.363, 18.894], [2.803, 8.202, 15.757], [2.641, 1.913, 18.829], [10.055, 7.214, 23.095], [1.201, 0.317, 19.389], [0.991, 7.215, 21.57], [6.242, 7.213, 21.575], [3.655, 5.463, 22.671], [3.654, 1.965, 22.674], [4.804, 7.213, 23.099], [8.016, 5.554, 19.039], [3.655, 8.962, 22.673], [7.647, 1.964, 21.092], [7.611, 0.214, 23.045], [5.436, 7.157, 17.542], [6.778, 5.463, 17.377], [4.655, 6.022, 13.211], [8.172, 4.815, 15.63], [4.351, 8.671, 14.026], [4.627, 2.491, 15.28], [4.698, -0.179, 14.537], [11.198, 5.803, 14.403], [10.617, 2.701, 13.642], [3.136, 3.783, 15.054], [10.352, 3.794, 18.215], [4.121, 2.255, 17.05], [4.441, 6.663, 15.816], [9.547, 5.286, 17.582], [4.355, 5.21, 14.793], [9.004, 3.789, 19.454], [9.038, 0.26, 19.196], [9.183, 9.281, 17.182], [1.716, 3.231, 16.047], [1.595, 9.378, 14.672]]}, "run_times": ["melt and quench of 2 cells with the learned potential PET-MAD, 64 runs (163 atoms): 1,989 to 5,285 s each on 4 vCPUs (AMD EPYC, Intel Xeon).", "r²SCAN relaxation, 127 runs (163 atoms): 100 to 832 s each on 16 vCPUs (AMD EPYC, Intel Xeon).", "HSE06 single point, 4 runs (163 atoms): 403 to 799 s each on 16 vCPUs (AMD EPYC, Intel Xeon)."]}